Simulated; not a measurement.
{"formula": "CsCeTeSe", "space_group": "P-3m1", "property": "effective masses", "method": {"name": "r²SCAN+rVV10 without spin–orbit coupling or phonons, as the bare bands' conductivity masses, averaged over each edge's carriers at 300 K", "program": "The DFT code and BoltzTraP2 26.3.1"}, "notes": ["A carrier's mass is the harmonic mean over directions.", "The distance to the next band is the least at one k-point, among the states within 0.1 eV of the edge.", "The masses are averaged over magnetic domains.", "The moments are held in their order, which a real crystal may have lost at 300 K. Another order, even of nearly the same energy, can halve or double a heavy mass.", "Values are capped at 50 mₑ. A heavier mass is only rough, and the interpolation's noise can make it far too light.", "The remaining notes are on the crystal's structure and ground state.", "r²SCAN leaves the 4f electron of trivalent Ce at the Fermi level, which can make an insulator a metal. A partly filled 4f shell has several states in r²SCAN, and a calculation can end in one that is up to 0.1 eV per atom above the lowest.", "With spin–orbit coupling a gap in r²SCAN+rVV10 is usually too narrow, so it needn't be nearer the real one than the gap without.", "r²SCAN+rVV10 can choose the wrong magnetic order, or give one to a crystal that really has none."], "caution": "Some of these results are doubtful; see the notes after them.", "values": {"electron_mass_mₑ": 20, "electron_masses_by_direction_mₑ": {"in the ab plane": 13, "along c": "over 50"}, "electron_density_of_states_mass_mₑ": 13, "effective_density_of_conduction_states_at_300_K_per_cm3": 1.1e+21, "distance_to_the_next_conduction_band_of_its_spin_eV": 0.0, "hole_mass_mₑ": "over 50", "hole_masses_by_direction_mₑ": {"in the ab plane": "over 50", "along c": "over 50"}, "hole_density_of_states_mass_mₑ": 16, "effective_density_of_valence_states_at_300_K_per_cm3": 1.6e+21, "distance_to_the_next_valence_band_of_its_spin_eV": 0.17}, "structure": {"cell": {"a": 4.532, "c": 17.195}, "sites": [["Cs", "2d", "1/3", "2/3", 0.2362], ["Ce", "1a", 0, 0, 0], ["Ce", "1b", 0, 0, 0.5], ["Te", "2d", "1/3", "2/3", 0.6058], ["Se", "2d", "1/3", "2/3", 0.9108]], "relaxed_in": "r²SCAN+rVV10", "starting_structure": "a calculated one from the Open Quantum Materials Database"}, "ground_state": {"method": "r²SCAN+rVV10", "program": "dft", "energy_above_hull_meV_per_atom": 11, "magnetic_order": "antiferromagnetic", "kind_of_order_is_decided_in_this_method": false}, "notes_on_the_results": {"notes": ["Spin–orbit coupling, which is left out, takes much of r²SCAN+rVV10's gap, so the real masses may be far from these, and even several times lighter.", "Electrons: 13.2 mₑ in the ab plane and 350 along c, with a harmonic mean of 19.5. Their density-of-states mass, with all bands and valleys, is 12.5 mₑ. At the edge's own wavevector, the next band of its spin lies 0.02 eV higher. Among the states within 0.1 eV of the edge, that vertical distance falls to zero.", "Holes: 90 mₑ in the ab plane and over 100000 along c, with a harmonic mean of 140. Their density-of-states mass, with all bands and valleys, is 15.9 mₑ. At the edge's own wavevector, the next band of its spin lies 0.18 eV lower. Among the states within 0.1 eV of the edge, that vertical distance falls to about 0.17 eV.", "The conduction band may be cerium's 4f, which r²SCAN misplaces.", "The magnetic cell is twice as large as the crystal's primitive cell. That folds the bands, so the next band can be the same one, brought from another wavevector.", "The remaining notes are on the crystal's structure and ground state.", "The magnetic order is undecided, since the lowest states are too close to rank with confidence.", "Beside the open 4f shell of trivalent Ce, the gap in r²SCAN+rVV10 usually opens at the 4f levels, and one of this size was typically a third of HSE06's in our tests."], "on_the_method": {"known_error": "We have no test on magnets or on bands as narrow as its electrons' and holes', whose masses depend strongly on the functional, and whose real carriers often hop as small polarons."}}, "run_times": {"this_property": ["r²SCAN+rVV10 single point with band energies, 6 runs (16 atoms, 96 k-points, spin-polarised): from 2.7 min (bands at 1 k-point) to 10 min (bands at 320 k-points) on 16 vCPUs (Intel Xeon), summing to 36 min.", "BoltzTraP2, band interpolation and Boltzmann transport (16 atoms, 24 bands, 358 irreducible k-points): 8 s on 4 vCPUs (AMD EPYC).", "Together these used 9.7 vCPU-hours."]}}